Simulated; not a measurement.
{"formula": "Er2O2Se", "space_group": "P-3m1", "property": "electronic permittivity and Born charges", "method": {"name": "HSE06 perturbation theory, with the ions held, on the structure from r²SCAN", "program": "our DFT code", "known_error": "In our tests of HSE06 on 19 crystals without moments, the electronic permittivity was typically 2% from the measured one, and at worst 35% too low, but no tested crystal had 4f in the core."}, "notes": ["The indices and the reflectance, at normal incidence, hold well below the gap and above the vibrations, and the polarisability is by Clausius and Mossotti's relation. A single permittivity is a mean over directions, and the single index and the reflectance follow from the mean electronic permittivity. The principal indices are listed lowest first, and the birefringence is their spread.", "Tensors have x along a and y in the plane of a and b, and a Born tensor is that of the atom at its site's listed position, with a row for each direction of the field.", "The structure's stability wasn't tested in HSE06.", "The remaining notes are on the crystal's structure and ground state.", "Er is calculated as trivalent, with its 4f electrons held in the core, so their moment and levels are left out. Its PAW file is pslibrary's, regenerated with an added f projector that was set by agreement with VASP.", "The gap in r²SCAN is usually too narrow, but the 4f levels that are left out, above all Pr's and Tb's, can really lie inside a wide gap, and make the real one narrower still."], "structure": {"cell": {"a": 3.779, "c": 6.724}, "sites": [["Er", "2d", "1/3", "2/3", 0.2918], ["O", "2d", "1/3", "2/3", 0.6253], ["Se", "1a", 0, 0, 0]], "relaxed_in": "r²SCAN", "starting_structure": "a measured one from the Crystallography Open Database"}, "values": {"electronic_permittivity": 4.92, "refractive_index": 2.22, "principal_refractive_indices": [2.211, 2.221, 2.221], "birefringence": 0.01, "reflectance_below_the_gap": 0.143, "electronic_polarisability_Å3_per_formula_unit": 11.2, "electronic_permittivity_tensor": [[4.93, 0, 0], [0, 4.93, 0], [0, 0, 4.89]], "born_charges_e": [{"site": "Er", "mean": 3.76, "tensor": [[3.62, 0, 0], [0, 3.62, 0], [0, 0, 4.05]]}, {"site": "O", "mean": -2.71, "tensor": [[-2.6, 0, 0], [0, -2.6, 0], [0, 0, -2.93]]}, {"site": "Se", "mean": -2.11, "tensor": [[-2.04, 0, 0], [0, -2.04, 0], [0, 0, -2.24]]}]}, "ground_state": {"method": "r²SCAN", "program": "our DFT code", "energy_above_hull_meV_per_atom": 0, "magnetic_order_without_4f_moments": "none"}, "notes_on_the_results": {"notes": ["The remaining notes are on the crystal's structure and ground state.", "An estimate puts this formula's other structure higher. It rests on a stored DFT result in VASP's r²SCAN, shifted by a fit to the scale of our DFT code's r²SCAN. Only the shift depends on a structure that a learned potential relaxed."]}, "run_times": {"this_property": ["Our DFT code, HSE06 single point (5 atoms, 75 k-points): 13 s on 16 vCPUs (Intel Xeon).", "Our DFT code, HSE06 DFPT permittivity and Born charges with their ground state (5 atoms, 75 k-points, 144-point k-mesh for the field's response in a reduced basis, 400-point k-mesh for the sum of the electric susceptibility, 32-point k-mesh for the exact exchange in that response): 3.6 min on 16 vCPUs (AMD EPYC).", "Together these used 61 vCPU-minutes."]}}